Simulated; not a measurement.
{"material": "amorphous Si₅₂Al₃₅Y₁₃ oxynitride with 15% N", "nominal_atomic_percent": {"Al": 13.27, "N": 9.31, "O": 52.77, "Si": 19.72, "Y": 4.93}, "how_its_cells_were_made": "The learned potential PET-MAD-S 1.6 cooled 6 melts of about 102 atoms (starting temperature 3800 to 4300 K) at 83 to 94 K/ps, with its pressure corrected to DFT's, to 45% of their starting temperature, and then to 300 K in a few ps. VASP, in r²SCAN+rVV10 without spin, then relaxed each glass's atoms and volume at 0 K. Springs kept the hot anions from pairing. So fast a quench leaves more disorder than a real glass has, and the composition may really crystallise or unmix.", "cell": "Number 5 of 6. One cell's values scatter about the glass's.", "atoms_in_the_cell": {"Al": 14, "N": 9, "O": 55, "Si": 20, "Y": 5}, "structure": {"method": "A learned potential's quench, last relaxed in r²SCAN+rVV10 by our DFT code.", "cubic_cell_side_angstrom": 10.861, "positions_angstrom": {"Al": [[3.35, 1.33, 1.11], [0.91, 10.74, 1.85], [1.64, 7.36, 6.31], [2.47, 5.65, 2.3], [9.81, 6.94, 4.98], [9.44, 8.63, 2.15], [5.02, 6.86, 6.7], [9.95, 2.28, 2.5], [4.5, 1.21, 3.91], [7.6, 4.66, 6.09], [5.71, 5.61, 1.27], [3.49, 0.32, 7.59], [2.54, 2.99, 6.15], [1.56, 7.05, 9.66]], "N": [[6.92, 8.27, 4.31], [3.47, 7.67, 6.0], [6.56, 8.12, 7.18], [2.58, 1.95, 4.59], [6.61, 4.0, 0.99], [5.96, 5.79, 5.46], [5.13, 1.66, 8.23], [10.09, 7.26, 3.22], [8.78, 7.41, 9.04]], "O": [[6.93, 9.14, 10.25], [7.23, 1.37, 1.63], [4.49, 5.92, 8.01], [0.77, 8.25, 4.98], [2.25, 10.82, 0.63], [8.72, 7.72, 0.86], [8.73, 5.1, 10.45], [9.46, 9.81, 10.31], [8.36, 5.83, 4.73], [10.53, 1.03, 1.4], [8.51, 0.76, 8.09], [2.13, 7.27, 2.9], [8.17, 2.5, 10.16], [0.33, 9.09, 2.08], [3.07, 2.08, 10.03], [2.51, 4.09, 8.53], [8.84, 7.9, 6.24], [5.39, 2.68, 3.08], [2.47, 1.79, 7.49], [0.11, 6.0, 5.89], [10.3, 5.02, 8.23], [1.81, 8.5, 10.55], [0.49, 2.28, 9.26], [1.11, 5.0, 1.56], [1.43, 10.73, 3.5], [7.64, 10.37, 6.04], [5.05, 1.89, 0.36], [5.05, 1.27, 5.59], [8.55, 10.03, 2.51], [4.15, 5.33, 2.01], [6.45, 0.03, 3.66], [4.16, 0.51, 2.39], [8.76, 1.54, 3.69], [2.38, 2.52, 1.9], [2.51, 4.47, 3.8], [2.75, 10.44, 8.94], [6.48, 5.97, 2.84], [4.21, 3.59, 6.22], [5.79, 8.92, 1.92], [2.91, 6.04, 10.16], [9.21, 3.58, 1.54], [0.2, 0.79, 5.72], [1.33, 7.28, 7.97], [7.79, 5.61, 7.53], [6.83, 3.06, 6.31], [0.02, 6.41, 10.33], [9.28, 3.81, 6.14], [4.67, 9.97, 7.02], [4.79, 4.07, 9.74], [4.38, 9.36, 10.62], [2.58, 10.45, 5.92], [4.49, 9.56, 4.32], [0.27, 2.98, 3.51], [1.02, 3.69, 6.44], [5.72, 6.96, 0.19]], "Si": [[5.66, 8.54, 0.34], [1.57, 0.54, 4.93], [4.67, 2.47, 9.68], [7.91, 7.19, 7.63], [5.86, 9.37, 3.45], [7.8, 0.5, 2.88], [10.61, 4.59, 6.69], [0.8, 8.02, 3.34], [9.66, 5.95, 9.37], [8.53, 8.54, 10.32], [8.13, 3.73, 0.27], [5.36, 2.46, 6.64], [7.44, 8.81, 5.84], [6.07, 2.52, 1.58], [3.8, 9.28, 5.78], [1.87, 3.0, 3.34], [6.91, 6.53, 4.27], [1.96, 2.59, 8.88], [3.67, 5.13, 9.1], [2.79, 9.7, 10.35]], "Y": [[6.67, 10.53, 8.13], [9.72, 1.06, 9.93], [9.07, 1.46, 6.1], [4.71, 4.58, 4.05], [10.1, 5.67, 1.49]]}}, "density": {"method": "The volume that VASP's r²SCAN+rVV10 gave after the learned potential's quench.", "known_error": "It was 4% from the measured density (root mean square) in 45 oxide glasses and dense films.", "g_per_cm3": 3.1}, "thermal_conductivity": {"method": "Calculated by the harmonic theory of Allen and Feldman, in r²SCAN+rVV10 without spin, by our plane-wave PAW DFT code. That relaxed the cell's atoms again at its volume, to 0.003 eV/Å, and found its force constants by perturbation theory, at 500 eV and Γ. They were interpolated to 4×4×4 wavevectors, with the long-ranged forces of the Born charges. A mode's diffusivity sums its couplings to the others by the heat flux, and we gave that sum's delta function a Gaussian's standard deviation of 1.4 meV, which is four spacings of the lower half of the modes. The modes have Bose–Einstein statistics, and the structure is frozen at every temperature. Anharmonicity, the long free paths of sound waves, any electrons' heat and a film's interfaces are left out.", "known_error": "It usually reads low, and it failed its check on films. For about 55 bulk oxide glasses at room temperature, it gave a median 0.8 of the measured value, and 0.65 to 1.1 for eight in ten. About a quarter of those were measured as diffusivities, which we multiplied by our own heat capacities. For 19 oxide and nitride films the median was 0.8 too, but that range was 0.5 to 1.6, and it predicted the changes between one laboratory's films no better than assuming none. In–Zn and In–Ga–Zn oxides read 0.45 to 0.75, and no oxide of Hf or Zr could be checked. Other temperatures are nearly unchecked, and the cold values can be much lower still, as Si₃N₄'s was at 100 K.", "at_300_k_w_per_m_k": 0.978, "along_x_y_and_z_at_300_k_w_per_m_k": [1.01, 0.956, 0.968], "by_temperature_w_per_m_k": {"100 K": 0.445, "150 K": 0.649, "200 K": 0.795, "250 K": 0.9, "300 K": 0.978, "400 K": 1.08, "500 K": 1.14, "600 K": 1.18}}, "dielectric_response": {"method": "Perturbation theory in r²SCAN+rVV10 by our DFT code, on a shifted 2×2×2 mesh, with the ions' part from the harmonic modes at Γ. One soft mode can dominate that part in a cell.", "known_error": "These weren't themselves checked against measurements. In 356 oxide cells both constants were a median 2% above those of a method in VASP, whose static constant erred by about 25% against measured oxides. That one was 1.6 to 1.8 times too high for five of nine films with much La or Zr, and only 0.4 to 0.6 of the four highest measured constants, those of Nb₂O₅, SrTa₂O₆, LaLuO₃ and a bismuth borate.", "electronic_dielectric_constant": 2.87, "static_dielectric_constant": 9.07, "mean_born_charges_e": {"Al": 2.78, "N": -2.13, "O": -1.84, "Si": 3.19, "Y": 3.56}}, "run_times": ["r²SCAN+rVV10 relaxation, perturbation theory with a field and Allen–Feldman sums in our DFT code (103 atoms): 425 s on 16 vCPUs (AMD EPYC)."]}